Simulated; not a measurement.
{"formula": "GdRuO4", "space_group": "C2/c", "property": "Bader charges", "method": {"name": "r²SCAN, with Bader's analysis of the density", "program": "our DFT code", "known_error": "In our tests on over 100 crystals, our DFT code's and VASP's mean charges of an element differed by 0.01 e in the median, and by about 0.3 e at most, in perchlorates, where our DFT code's match a calculation with all the electrons."}, "notes": ["Sites are numbered by element in the order of the structure's list, and are given only where an element's atoms differ by 0.05 e or more.", "A Bader charge is not an oxidation state: in a salt it's usually smaller, and in an alloy it also counts how the atoms share the space.", "Our own script averages the atoms' charges, and gives any maximum of the density on a bond between two like atoms of a non-metal or metalloid to those atoms.", "The remaining notes are on the crystal's structure and ground state.", "r²SCAN can choose the wrong magnetic order, or give one to a crystal that really has none."], "caution": "The crystal's structure or ground state is in some doubt; see the notes after the results.", "values": {"mean_charges_e": {"Gd": 2.22, "Ru": 2.09, "O": -1.08}, "charges_of_unlike_sites_e": {"O1": -1.03, "O2": -1.12}, "mean_basin_volumes_Å3": {"Gd": 14.0, "Ru": 10.3, "O": 12.3}}, "structure": {"cell": {"a": 6.791, "b": 10.847, "c": 5.009, "beta": 127.02}, "sites": [["Gd", "4e", 0, 0.1361, 0.25], ["Ru", "4e", 0, 0.5835, 0.25], ["O", "8f", 0.146, 0.2976, 0.6566], ["O", "8f", 0.2325, 0.4611, 0.2269]], "relaxed_in": "r²SCAN", "starting_structure": "a calculated one from the Open Quantum Materials Database"}, "ground_state": {"method": "r²SCAN", "program": "our DFT code", "energy_above_hull_meV_per_atom": 51, "magnetic_order": "antiferromagnetic"}, "notes_on_the_results": {"notes": ["The remaining notes are on the crystal's structure and ground state.", "The crystal lies 51 meV per atom above another structure of this formula, one built by analogy with a form of SmRuO₄, in space group P2_1/c.", "In its magnetic order, a distortion shifts atoms by up to 0.01 Å, which is averaged out in the structure that is given.", "Without a U, the gap in r²SCAN of a compound with moments on an open d shell can be several times too narrow.", "The ground state leaves out spin–orbit coupling, which is strong on Ru, and can change or remove the moments, and with them the order and any gap."]}, "run_times": {"this_property": ["Our DFT code, r²SCAN single point with Bader charges (24 atoms, 144 k-points, spin-polarised): 1.7 min on 16 vCPUs (AMD EPYC)."]}}